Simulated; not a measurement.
{"formula": "TiP2Se6", "space_group": "R3", "property": "electric field gradients and quadrupole couplings", "method": {"name": "r²SCAN+rVV10", "program": "dft", "known_error": "In our tests on 74 crystals, 83 quadrupole couplings of various elements lay typically 10% from the measured ones, and within 25% four times in five, though small ones can be far off."}, "notes": ["The gradients are for atoms at rest. Vzz is the tensor's principal value of largest size. A coupling is the size of eQVzz/h, for the isotope's tabulated quadrupole moment Q (Stone, IAEA, INDC(NDS)-0833, 2021). A site's number counts its element's sites in the structure's order.", "The remaining notes are on the crystal's structure and ground state.", "The gap in r²SCAN+rVV10 is typically 20 to 30% too narrow, by our tests."], "values": {"sites": {"Ti": {"Vzz_1e21_V_per_m2": -2.1, "asymmetry": 0.0, "Vzz_axis": "along c", "isotope": "49Ti", "quadrupole_coupling_size_MHz": 12.6, "highest_NQR_line_MHz": 2.69}, "P1": {"Vzz_1e21_V_per_m2": 0.186, "asymmetry": 0.0}, "P2": {"Vzz_1e21_V_per_m2": 0.22, "asymmetry": 0.0}, "Se1": {"Vzz_1e21_V_per_m2": 43.2, "asymmetry": 0.25}, "Se2": {"Vzz_1e21_V_per_m2": 43.5, "asymmetry": 0.25}}}, "structure": {"cell": {"a": 6.348, "c": 19.896}, "sites": [["Ti", "3a", 0, 0, 0], ["P", "3a", 0, 0, 0.2775], ["P", "3a", 0, 0, 0.3873], ["Se", "9b", 0.0178, 0.3722, 0.7506], ["Se", "9b", 0.0202, 0.6453, 0.5817]], "relaxed_in": "r²SCAN+rVV10", "starting_structure": "a calculated one from the Alexandria database"}, "ground_state": {"method": "r²SCAN+rVV10", "program": "dft", "energy_above_hull_meV_per_atom": 0, "magnetic_order": "none"}, "run_times": {"this_property": ["r²SCAN+rVV10 single point with electric field gradients (9 atoms, 196 k-points): 38 s on 4 vCPUs (AMD EPYC)."]}}